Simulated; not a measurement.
{"formula": "Zr2CrCo3", "space_group": "R-3m", "property": "electric field gradients and quadrupole couplings", "method": {"name": "r²SCAN", "program": "dft", "known_error": "In our tests on 74 crystals, none a known magnet or with a U, 83 quadrupole couplings lay typically 10% from the measured ones, but small ones can be far off, and in four salts with nearly degenerate d orbitals Fe's Mössbauer splittings were mostly 1.6 to 3 times too large."}, "notes": ["The gradients are for atoms at rest. Vzz is the tensor's principal value of largest size. A coupling is the size of eQVzz/h, for the isotope's tabulated quadrupole moment Q (Stone, IAEA, INDC(NDS)-0833, 2021).", "The gradients are those of the magnetic state, whose order, uneven filling of the orbitals or slight distortion can give a site a gradient or an asymmetry that the structure's symmetry forbids. Where it makes a site's atoms differ, the largest is given. An NQR line leaves out the hyperfine field of that order, which would split it.", "The remaining notes are on the crystal's structure and ground state.", "r²SCAN puts the magnetic metals Cr, Fe and Co too low in energy beside many of their compounds, so one that has been made can seem unstable, most of all where that element is among its competing phases.", "r²SCAN can give a metal moments that are too large, or that the real one lacks, and can choose the wrong order."], "caution": "Some of these results are doubtful; see the notes after them.", "structure": {"cell": {"a": 4.973, "c": 12.175}, "sites": [["Zr", "6c", 0, 0, 0.3748], ["Cr", "3a", 0, 0, 0], ["Co", "9d", 0.5, 0, 0.5]], "relaxed_in": "r²SCAN", "starting_structure": "a calculated one from the Alexandria database"}, "values": {"sites": {"Zr": {"Vzz_1e21_V_per_m2": 1.35, "asymmetry": 0.0, "isotope": "91Zr", "quadrupole_coupling_size_MHz": 5.74, "highest_NQR_line_MHz": 1.72}, "Cr": {"Vzz_1e21_V_per_m2": -3.05, "asymmetry": 0.0, "isotope": "53Cr", "quadrupole_coupling_size_MHz": 11.1, "highest_NQR_line_MHz": 5.53}, "Co": {"Vzz_1e21_V_per_m2": -5.84, "asymmetry": 0.06, "Vzz_axis": "at 19° to its shortest bond (to Cr)", "isotope": "59Co", "quadrupole_coupling_size_MHz": 59.3, "highest_NQR_line_MHz": 12.7}}}, "ground_state": {"method": "r²SCAN", "program": "dft", "energy_above_hull_meV_per_atom": 107, "magnetic_order": "ferromagnetic"}, "notes_on_the_results": {"notes": ["Among the atoms of Co, Vzz lies along 3 different directions.", "By Löwdin's projections, Co's d orbitals hold 7.78 electrons, and dxy + dx²−y² − (dxz + dyz)/2 − dz² is −0.12, with z along the axis of Vzz. These counts move charge from anions to cations, so they compare only between sites with like neighbours, and to about 0.03 electron. A positive imbalance makes Vzz more positive, but uneven p orbitals, which aren't counted, often outweigh it.", "At Zr and Cr, a coarser mesh of k-points may change the gradient by up to a quarter, or by 0.04 × 10²¹ V/m² where it is small."]}, "run_times": {"this_property": ["r²SCAN single point with electric field gradients, 2 runs (6 atoms, spin-polarised): 33 s (13×13×13 k-mesh) and 43 s (17×17×17 k-mesh) on 16 vCPUs (AMD EPYC).", "r²SCAN single point (6 atoms, 1,024 k-points, spin-polarised): 56 s on 4 vCPUs (AMD EPYC).", "Together these used 24 vCPU-minutes."]}}